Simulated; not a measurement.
{"material": "amorphous Zn₇₃Hf₂₀Ga₇ oxide", "nominal_atomic_percent": {"Ga": 3.13, "Hf": 8.95, "O": 55.26, "Zn": 32.66}, "how_its_cells_were_made": "The learned potential PET-MAD-S 1.6 cooled 6 melts of about 100 atoms (starting temperature 3700 to 4400 K) at 81 to 96 K/ps, with its pressure corrected to DFT's, to 45% of their starting temperature, and then to 300 K in a few ps. VASP, in r²SCAN+rVV10 without spin, then relaxed each glass's atoms and volume at 0 K. Springs kept the hot anions from pairing. So fast a quench leaves more disorder than a real glass has, and the composition may really crystallise or unmix.", "cell": "Number 6 of 6. One cell's values scatter about the glass's.", "atoms_in_the_cell": {"Ga": 2, "Hf": 9, "O": 53, "Zn": 32}, "structure": {"method": "A learned potential's quench, last relaxed in r²SCAN+rVV10 by our DFT code.", "cubic_cell_side_angstrom": 10.758, "positions_angstrom": {"Ga": [[4.62, 10.18, 2.12], [7.42, 9.36, 5.06]], "Hf": [[4.55, 4.08, 4.31], [7.91, 3.92, 2.53], [0.28, 5.68, 1.08], [1.74, 4.6, 8.99], [8.65, 7.81, 2.09], [7.28, 7.19, 7.94], [0.07, 7.9, 4.42], [5.62, 4.15, 10.15], [9.68, 0.17, 2.88]], "O": [[0.43, 9.49, 3.15], [6.73, 8.11, 1.54], [3.97, 8.64, 2.85], [8.02, 2.32, 7.3], [6.77, 5.54, 9.08], [3.17, 3.1, 3.32], [9.84, 0.83, 4.72], [7.76, 8.97, 6.82], [3.16, 0.29, 1.37], [7.72, 5.94, 2.93], [0.94, 3.46, 5.07], [5.19, 6.08, 0.31], [5.19, 2.89, 5.91], [5.73, 2.89, 8.63], [6.31, 7.96, 4.65], [10.46, 9.33, 9.13], [4.98, 0.46, 7.36], [1.02, 4.01, 0.02], [6.12, 3.24, 3.26], [0.5, 1.35, 2.3], [0.26, 1.03, 7.49], [10.01, 4.16, 2.15], [9.91, 6.15, 5.19], [8.51, 3.71, 4.52], [1.55, 6.22, 7.6], [5.28, 7.8, 7.97], [2.44, 2.94, 8.06], [7.57, 8.21, 9.68], [3.67, 5.04, 9.27], [4.73, 0.38, 3.76], [0.75, 6.54, 10.03], [4.28, 3.37, 0.64], [6.09, 0.15, 1.37], [7.17, 0.43, 4.84], [4.1, 5.45, 5.74], [2.61, 9.35, 8.78], [1.8, 7.08, 4.46], [3.66, 8.46, 6.01], [9.04, 6.52, 0.51], [9.08, 9.67, 1.2], [6.93, 5.71, 6.44], [0.23, 8.97, 6.13], [2.12, 5.95, 1.68], [2.13, 0.37, 4.65], [7.54, 0.38, 9.76], [8.81, 8.95, 3.85], [9.31, 6.97, 7.93], [4.57, 5.73, 3.08], [10.44, 6.96, 2.6], [9.76, 1.77, 10.29], [10.67, 4.01, 7.98], [7.22, 3.65, 0.57], [8.35, 1.7, 2.27]], "Zn": [[6.98, 9.64, 0.18], [5.7, 7.28, 2.92], [4.58, 6.68, 9.27], [1.6, 7.78, 8.83], [2.94, 7.03, 2.98], [8.48, 1.95, 5.45], [9.58, 8.97, 7.39], [6.67, 1.08, 8.21], [9.45, 10.58, 10.17], [10.4, 5.68, 7.03], [9.62, 2.4, 8.44], [1.61, 2.12, 3.93], [7.05, 6.63, 0.08], [0.06, 2.61, 0.92], [4.18, 9.45, 7.62], [7.99, 5.77, 4.88], [3.63, 2.07, 1.74], [5.17, 7.07, 5.91], [1.24, 10.55, 8.45], [7.82, 1.8, 0.3], [10.37, 4.41, 4.19], [1.0, 2.74, 6.78], [4.14, 2.39, 7.58], [3.77, 5.1, 1.33], [5.37, 0.97, 5.5], [3.51, 9.73, 4.64], [6.68, 3.86, 7.07], [1.84, 10.54, 2.57], [9.71, 7.55, 9.76], [0.55, 0.08, 5.72], [6.51, 1.23, 3.04], [2.64, 6.66, 6.11]]}}, "density": {"method": "The volume that VASP's r²SCAN+rVV10 gave after the learned potential's quench.", "known_error": "It was 4% from the measured density (root mean square) in 45 oxide glasses and dense films.", "g_per_cm3": 6.25}, "thermal_conductivity": {"method": "Calculated by the harmonic theory of Allen and Feldman, in r²SCAN+rVV10 without spin, by our plane-wave PAW DFT code. That relaxed the cell's atoms again at its volume, to 0.003 eV/Å, and found its force constants by perturbation theory, at 500 eV and Γ. They were interpolated to 4×4×4 wavevectors, with the long-ranged forces of the Born charges. A mode's diffusivity sums its couplings to the others by the heat flux, and we gave that sum's delta function a Gaussian's standard deviation of 0.96 meV, which is four spacings of the lower half of the modes. The modes have Bose–Einstein statistics, and the structure is frozen at every temperature. Anharmonicity, the long free paths of sound waves, any electrons' heat and a film's interfaces are left out.", "known_error": "It usually reads low, and it failed its check on films. For about 55 bulk oxide glasses at room temperature, it gave a median 0.8 of the measured value, and 0.65 to 1.1 for eight in ten. About a quarter of those were measured as diffusivities, which we multiplied by our own heat capacities. For 19 oxide and nitride films the median was 0.8 too, but that range was 0.5 to 1.6, and it predicted the changes between one laboratory's films no better than assuming none. In–Zn and In–Ga–Zn oxides read 0.45 to 0.75, and no oxide of Hf or Zr could be checked. Other temperatures are nearly unchecked, and the cold values can be much lower still, as Si₃N₄'s was at 100 K.", "at_300_k_w_per_m_k": 0.691, "along_x_y_and_z_at_300_k_w_per_m_k": [0.651, 0.722, 0.699], "by_temperature_w_per_m_k": {"100 K": 0.404, "150 K": 0.519, "200 K": 0.598, "250 K": 0.653, "300 K": 0.691, "400 K": 0.737, "500 K": 0.762, "600 K": 0.777}}, "dielectric_response": {"method": "Perturbation theory in r²SCAN+rVV10 by our DFT code, on a shifted 2×2×2 mesh, with the ions' part from the harmonic modes at Γ. One soft mode can dominate that part in a cell.", "known_error": "These weren't themselves checked against measurements. In 356 oxide cells both constants were a median 2% above those of a method in VASP, whose static constant erred by about 25% against measured oxides. That one was 1.6 to 1.8 times too high for five of nine films with much La or Zr, and only 0.4 to 0.6 of the four highest measured constants, those of Nb₂O₅, SrTa₂O₆, LaLuO₃ and a bismuth borate.", "electronic_dielectric_constant": 3.9, "static_dielectric_constant": 13.8, "mean_born_charges_e": {"Ga": 2.7, "Hf": 4.88, "O": -2.18, "Zn": 2.06}}, "run_times": ["r²SCAN+rVV10 relaxation, perturbation theory with a field and Allen–Feldman sums in our DFT code (96 atoms): 625 s on 16 vCPUs (AMD EPYC)."]}